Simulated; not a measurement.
{"formula": "C6H16N4O6", "space_group": "P2_1/c", "property": "electric field gradients and quadrupole couplings", "method": {"name": "r²SCAN+rVV10", "program": "dft", "known_error": "In our tests on 74 crystals, 83 quadrupole couplings of various elements lay typically 10% from the measured ones, and within 25% four times in five, though small ones can be far off."}, "notes": ["The gradients are for atoms at rest. Vzz is the tensor's principal value of largest size. A coupling is the size of eQVzz/h, for the isotope's tabulated quadrupole moment Q (Stone, IAEA, INDC(NDS)-0833, 2021). A site's number counts its element's sites in the structure's order.", "Our tests had no ²H, and no ¹⁴N in a molecule. Where water or a CH₃, NH₃ or NH₄ group turns, a measured coupling is an average, and can be far smaller.", "The remaining notes are on the crystal's structure and ground state.", "In a crystal of molecules, the gap in r²SCAN+rVV10 was typically 35 to 45% narrower than by G₀W₀ in our tests."], "caution": "Some of these results are doubtful; see the notes after them.", "values": {"sites": {"C1": {"Vzz_1e21_V_per_m2": 3.63, "asymmetry": 0.31}, "C2": {"Vzz_1e21_V_per_m2": 3.67, "asymmetry": 0.34}, "C3": {"Vzz_1e21_V_per_m2": 1.2, "asymmetry": 0.09}, "H1": {"Vzz_1e21_V_per_m2": 2.5, "asymmetry": 0.05, "isotope": "2H", "quadrupole_coupling_size_MHz": 0.173, "highest_NQR_line_MHz": 0.132}, "H2": {"Vzz_1e21_V_per_m2": 2.62, "asymmetry": 0.07, "isotope": "2H", "quadrupole_coupling_size_MHz": 0.181, "highest_NQR_line_MHz": 0.139}, "H3": {"Vzz_1e21_V_per_m2": 2.61, "asymmetry": 0.05, "isotope": "2H", "quadrupole_coupling_size_MHz": 0.18, "highest_NQR_line_MHz": 0.138}, "H4": {"Vzz_1e21_V_per_m2": 2.61, "asymmetry": 0.06, "isotope": "2H", "quadrupole_coupling_size_MHz": 0.18, "highest_NQR_line_MHz": 0.138}, "H5": {"Vzz_1e21_V_per_m2": 2.84, "asymmetry": 0.04, "isotope": "2H", "quadrupole_coupling_size_MHz": 0.196, "highest_NQR_line_MHz": 0.149}, "H6": {"Vzz_1e21_V_per_m2": 2.64, "asymmetry": 0.07, "isotope": "2H", "quadrupole_coupling_size_MHz": 0.183, "highest_NQR_line_MHz": 0.14}, "H7": {"Vzz_1e21_V_per_m2": 2.81, "asymmetry": 0.05, "isotope": "2H", "quadrupole_coupling_size_MHz": 0.194, "highest_NQR_line_MHz": 0.148}, "H8": {"Vzz_1e21_V_per_m2": 2.79, "asymmetry": 0.03, "isotope": "2H", "quadrupole_coupling_size_MHz": 0.193, "highest_NQR_line_MHz": 0.146}, "O1": {"Vzz_1e21_V_per_m2": 21.9, "asymmetry": 0.6, "isotope": "17O", "quadrupole_coupling_size_MHz": 13.5, "highest_NQR_line_MHz": 3.82}, "O2": {"Vzz_1e21_V_per_m2": 21.0, "asymmetry": 0.95, "isotope": "17O", "quadrupole_coupling_size_MHz": 13.0, "highest_NQR_line_MHz": 3.46}, "O3": {"Vzz_1e21_V_per_m2": 21.2, "asymmetry": 0.92, "isotope": "17O", "quadrupole_coupling_size_MHz": 13.1, "highest_NQR_line_MHz": 3.52}, "N1": {"Vzz_1e21_V_per_m2": -2.25, "asymmetry": 0.99, "isotope": "14N", "quadrupole_coupling_size_MHz": 1.11, "highest_NQR_line_MHz": 1.11}, "N2": {"Vzz_1e21_V_per_m2": 0.45, "asymmetry": 0.11, "Vzz_axis": "towards a neighbouring O", "isotope": "14N", "quadrupole_coupling_size_MHz": 0.22, "highest_NQR_line_MHz": 0.171}}}, "structure": {"cell": {"a": 6.938, "b": 9.831, "c": 8.209, "beta": 117.59}, "sites": [["C", "4e", 0.145, 0.1177, 0.0353], ["C", "4e", 0.219, 0.5115, 0.6486], ["C", "4e", 0.3307, 0.1853, 0.018], ["H", "4e", 0.0311, 0.0224, 0.7807], ["H", "4e", 0.0889, 0.6742, 0.7236], ["H", "4e", 0.071, 0.188, 0.0932], ["H", "4e", 0.2924, 0.5823, 0.591], ["H", "4e", 0.2723, 0.2271, 0.4269], ["H", "4e", 0.3367, 0.4881, 0.7901], ["H", "4e", 0.4088, 0.1143, 0.9648], ["H", "4e", 0.45, 0.2228, 0.1518], ["O", "4e", 0.1373, 0.6349, 0.2336], ["O", "4e", 0.2358, 0.0333, 0.618], ["O", "4e", 0.2614, 0.674, 0.0386], ["N", "4e", 0.0328, 0.5837, 0.6528], ["N", "4e", 0.2119, 0.5911, 0.1279]], "relaxed_in": "r²SCAN+rVV10", "starting_structure": "a measured one from the Crystallography Open Database"}, "ground_state": {"method": "r²SCAN+rVV10", "program": "dft", "energy_above_hull_meV_per_atom": 377, "magnetic_order": "none"}, "notes_on_the_results": {"notes": ["By Löwdin's projections, N1's p orbital along the axis of Vzz holds 1.41 electrons, and the two across it 1.27 each on average; N2's p orbital along the axis of Vzz holds 0.98 electrons, and the two across it 1.07 each on average. These counts move charge from anions to cations, so they compare only between sites with like neighbours, and to about 0.03 electron. In our tests an imbalance of under 0.2 electron followed the gradient poorly.", "Where the asymmetry is near 1, Vzz's sign and axis say little.", "The remaining notes are on the crystal's structure and ground state.", "Its volume ends 6% smaller than in the measured structure from which it began. The calculation leaves out thermal and zero-point expansion."]}, "run_times": {"this_property": ["r²SCAN+rVV10 single point with electric field gradients (64 atoms, 90 k-points): 24 s on 16 vCPUs (Intel Xeon).", "r²SCAN+rVV10 single point (64 atoms, 90 k-points): 32 s on 16 vCPUs (Intel Xeon).", "Together these used 15 vCPU-minutes."]}}